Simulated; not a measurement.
{"fragment": "CH2CHCH", "formula": "C3H4", "face": "Ru(0001)", "about": "Part of a network of reactions for the thermal atomic layer deposition of Ru on itself. The slab was cut from the crystal at rev-vdW-DF2's lattice (a = 2.711, c = 4.276 Å), and is 6.4 Å thick, with its lowest 50% of atoms held. In rev-vdW-DF2's tests of this slab with Cl, CO and an adatom, a finer k-mesh than the energies' moved an energy of adsorption by up to 0.01 eV (0.5%), a wider cell (where the site was the same) by 0.01 eV (0.6%), and more held layers by 0.07 eV (3.3%), where the percentages are of those energies' mean size.", "method": "Plane-wave PAW DFT. rev-vdW-DF2 made the structures and vibrations, from starts that learned potentials proposed, and r²SCAN+rVV10, optB88-vdW and RPBE are single points on those structures. optB88-vdW is close kin to rev-vdW-DF2, so their agreement shows little, and RPBE has no dispersion, so it binds large fragments too weakly. A star marks what is adsorbed. Each fragment is alone in its cell on a clean face, where a film that grows is crowded and rough. Energies are electronic, with no zero-point energy unless they say so. The slab is Ru64, with its lowest 32 atoms held, in a cell of 1.02 nm² by 22.5 Å, with a dipole correction. Its k-mesh is 2×2 shifted for structures and 3×3 shifted for energies, which are extrapolated from a Gaussian smearing of 0.2 eV. Each energy had a search for lower electronic states. rev-vdW-DF2's also tested for a magnet, and the other methods have spin only where it found one. Free molecules and solids were relaxed in rev-vdW-DF2 too, in cells and meshes of their own, and each method has one cutoff for them and the slab. Atoms count as bonded within 1.22 times the sum of their covalent radii plus 0.1 Å, and hollows of different stacking aren't told apart. Wavenumbers are with the slab held still, so by the reduced mass the stretch of a bond to one of its atoms is too low, by up to about half where that atom is much the lighter.", "search": "The learned potential PET-MAD relaxed 112 starts, which were made by docking it at random sites. It then tried 64 changes to the lowest. Another learned potential relaxed 144 more starts. DFT relaxed 5 of the proposed structures.", "known_errors": ["Against 9 binding energies of H, O and small molecules on Ru, Rh and Ir, derived from measurements, the mean absolute error was 0.33 eV (29% of the mean size) in rev-vdW-DF2, 0.49 (43%) in r²SCAN+rVV10, 0.33 (29%) in optB88-vdW and 0.29 (25%) in RPBE. In rev-vdW-DF2, all of them were too strong. RPBE's error is mostly that of NH₃ and two alkanes, which it binds too weakly or not at all. In rev-vdW-DF2, 7 differences between them of over 0.2 eV (0.61 on average) were 25% off, and 100% had the right sign. So rev-vdW-DF2 missed our pass mark (0.2 eV and 25%, with differences under 50% off and 85% right in sign). Trends between faces are barely tested. No measured case had a halogen, a precursor or a large ligand, or was on Mo or a compound.", "A random 75 early fragments were searched again, about three times as hard and from another seed. In rev-vdW-DF2 that found a state over 0.1 eV lower (3% of a mean formation energy) in 6 of them, by at most 0.8 eV. The larger ones among them had had about 50 to 65 starts on PET-MAD, where later ones have 112."], "first_starts_that_became_something_else_on_PET-MAD": {"cyclo[CH2CHCH]*": 1}, "formation_energy_eV": {"reaction": "3 CH4(g) → CH2CHCH* + 4 H2(g)", "rev-vdW-DF2": 1.91, "r²SCAN+rVV10": 2.02, "optB88-vdW": 2.09, "RPBE": 3.26, "range": "1.35 eV, 58% of their mean size (0.18 eV without RPBE)", "signs": "agree"}, "in_rev-vdW-DF2": {"bonded": "C to 3 Ru; C to 1 Ru; C to 2 Ru; H to 1 Ru", "bonds_to_the_slab_Å": {"C1–Ru(s)": [2.05, 2.22, 2.24], "C3–Ru(s)": [2.16], "C5–Ru(s)": [2.29, 2.32], "H6–Ru(s)": [1.95]}, "own_bonds_Å": {"C1–H2": 1.15, "C1–C3": 1.44, "C3–H4": 1.09, "C3–C5": 1.45, "C5–H6": 1.15, "C5–H7": 1.1}, "bader_charge_e": -0.58, "bader_charges_e": {"C1": -0.4, "H2": 0.02, "C3": -0.08, "H4": 0.06, "C5": -0.25, "H6": 0.02, "H7": 0.05}, "work_function_eV": {"clean": 5.3, "with_it": 4.69}, "d_band_centre_of_the_bonded_atoms_when_clean_eV": -1.46, "largest_move_of_a_slab_atom_Å": 0.09, "wavenumbers_cm-1": "158 187 281 313 416 454 553 697 721 833 965 1004 1083 1123 1192 1315 1343 2377 2443 2960 3041", "poses_and_their_eV_above_it_on_the_structures_mesh": [["C to 3 Ru; C to 1 Ru; C to 2 Ru; H to 1 Ru", 0.0], ["C to 3 Ru; C to 1 Ru (×2)", 0.15]], "structure_Å": "C1 0.00 0.00 1.50; H2 -0.98 -0.42 1.94; C3 1.15 -0.52 2.18; H4 1.07 -1.33 2.91; C5 2.46 0.02 1.85; H6 2.50 1.17 1.94; H7 3.31 -0.43 2.37; Ru(s) -1.38 -0.97 0.03; Ru(s) 1.39 -0.98 0.08; Ru(s) -0.01 1.47 0.07; Ru(s) 2.75 1.43 0.02"}, "run_times": ["a search for a fragment's poses with the learned potential PET-MAD (71 atoms): 343 s on 16 vCPUs (AMD EPYC).", "relaxations with a learned potential, and not DFT (71 atoms): 6 s on one shared H100.", "rev-vdW-DF2 relaxation of a slab, 6 runs (64 to 71 atoms): 29 to 236 s each on 16 vCPUs (AMD EPYC, Intel Xeon).", "rev-vdW-DF2 single point on a slab, with a search for lower electronic states, 3 runs (64 to 71 atoms): 16 to 310 s each on 16 vCPUs (AMD EPYC).", "r²SCAN+rVV10 single point on a slab, with a search for lower electronic states, 2 runs (64 to 71 atoms): 130 to 163 s each on 16 vCPUs (AMD EPYC).", "optB88-vdW single point on a slab, with a search for lower electronic states, 2 runs (64 to 71 atoms): 32 to 46 s each on 16 vCPUs (AMD EPYC).", "RPBE single point on a slab, with a search for lower electronic states, 2 runs (64 to 71 atoms): 24 to 138 s each on 16 vCPUs (AMD EPYC, Intel Xeon).", "rev-vdW-DF2 force constants of an adsorbate by finite differences in the DFT code, 2 runs (71 atoms): 331 to 585 s each on 16 vCPUs (AMD EPYC, Intel Xeon)."]}